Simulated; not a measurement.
{"formula": "RbAg2SbS4", "space_group": "P3_221", "property": "relaxed structure and ground state", "method": {"name": "optB86b-vdW", "program": "VASP 6.6.1", "in_general": "The crystal is relaxed with density functional theory in VASP, a plane-wave PAW code, using optB86b-vdW, a nonlocal van der Waals functional, with spin. DFT starts from a learned potential's guess (PET-MAD or PET-OMat) where that lies near the starting structure, and from the starting structure too where the guess goes far. A few collinear magnetic orders are tried wherever a moment survives, and the relaxation keeps the starting symmetry unless such an order lowers it. All this is at 0 K, for perfectly ordered crystals, without zero-point energy, spin–orbit coupling or a Hubbard U. VASP gives the energies, forces and stresses, and our own optimiser moves the atoms and the cell, with the stress corrected for the finite cutoff."}, "values": {"volume_Å3_per_atom": 26.41, "density_g_per_cm3": 4.33, "formation_energy_eV_per_atom": -0.401, "band_gap_eV": 0.53, "least_direct_gap_eV": 0.68, "magnetic_order": "none"}, "structure": {"cell": {"a": 6.628, "c": 16.659}, "sites": [["Rb", "3a", 0.4451, 0, "2/3"], ["Ag", "6c", 0.0989, 0.3811, 0.5699], ["Sb", "3b", 0.2804, 0, "1/6"], ["S", "6c", 0.02, 0.4976, 0.9498], ["S", "6c", 0.0966, 0.7573, 0.5071]], "relaxed_in": "optB86b-vdW", "starting_structure": "a measured one from the Crystallography Open Database", "before_relaxation": {"space_group": "P3_221", "cell": {"a": 6.63, "c": 16.7}, "sites": [["Rb", "3a", 0.443, 0, "2/3"], ["Ag", "6c", 0.0979, 0.3807, 0.5705], ["Sb", "3b", 0.2782, 0, "1/6"], ["S", "6c", 0.0198, 0.4934, 0.9467], ["S", "6c", 0.0924, 0.7598, 0.5079]]}}, "measured": ["Measured at an unlisted temperature: a = 6.630 Å and c = 16.700 Å (Schimek et al., Journal of Solid State Chemistry, 1996; COD 1509707). The relaxed volume is 0.3% smaller. In the measured cell, the relaxed fractional coordinates put every atom within 0.06 Å of its measured place."], "notes_on_the_results": {"notes": ["Relaxed RbAg₂SbS₄: space group P3_221, 24 atoms in the primitive cell, 26.41 Å³ per atom, 4.33 g/cm³", "Neighbours: Rb has 8 S at 3.36 to 3.47 Å. Ag has 4 S at 2.46 to 2.74 Å [AgS₄, with angles of 90 to 149°]. Sb has 4 S (2 at 2.38 and 2 at 2.39 Å) [SbS₄ tetrahedron]. S1 has 1 Sb at 2.38 Å, 2 Ag at 2.47 and 2.74 Å and 2 Rb at 3.39 and 3.47 Å. S2 has 1 Sb at 2.39 Å, 2 Ag at 2.46 and 2.71 Å and 2 Rb at 3.36 and 3.43 Å. The shortest Ag–Sb distance is 3.75 Å, Rb–Ag 3.91 Å and Ag–Ag 3.99 Å.", "DFT ends in this structure both from the starting structure and from a learned potential's guess.", "Formation energy: −0.401 eV per atom, from bcc Rb (space group Im-3m), fcc Ag (space group Fm-3m), rhombohedral Sb (space group R-3m) and orthorhombic S₈ (space group Fddd).", "Magnetism: no moments survive from a start with parallel spins.", "Band gap (optB86b-vdW): 0.53 eV, indirect, from A to Γ. At their nearest, the two edges' k-points lie 0.19 Å⁻¹ apart. The least direct gap is 0.68 eV, at a point near k = (0, 0, 0.11). Here k is in the reciprocal axes of the conventional cell."]}, "run_times": {"this_calculation": ["VASP, optB86b-vdW single point, 5 runs (24 atoms): from 1.9 min (9 k-points, spin-polarised, light settings) to 5.5 min (72 k-points) on 32 vCPUs, summing to 20 min.", "The learned potential PET-OMat, finite-difference Hessian to precondition DFT's relaxation, 2 runs (24 atoms): 14 to 16 s each on 4 vCPUs (AMD EPYC).", "VASP, optB86b-vdW relaxation, 2 runs (24 atoms, 4 steps): 4.9 min (9 k-points) and 13 min (36 k-points) on 32 vCPUs (AMD EPYC).", "VASP, optB86b-vdW single point with band energies (24 atoms, 50 k-points, bands at 84 k-points): 33 min on 32 vCPUs (AMD EPYC).", "Together these used 37 vCPU-hours."]}}